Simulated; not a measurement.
{"formula": "Li10AuN3", "space_group": "P-6m2", "property": "orbital make-up of the electronic states", "method": {"name": "r²SCAN, with Löwdin's projections of the states", "program": "our DFT code", "known_error": "In our tests on 61 crystals, our DFT code and VASP agreed within 0.05 eV on a centre and 1 point on a share nine times in ten, but another choice of orbitals often changes a share by 10 to 60% of itself, and typically moves a centre by 0.1 eV, or by 0.3 for an early metal's d and 0.7 for a metal's p."}, "notes": ["Our DFT code projects the states on free atoms' orbitals, made orthogonal by Löwdin's method, and our own script averages over energy, so counts and shares are approximate.", "A shell's centre is the mean energy of the middle 80% of its filled states, over all its element's atoms, and its marks are the means around their 10% and 90% points. Its count includes its share of the bonds, so a formally empty shell has one too.", "What a shell has below the lowest energy that is counted, as in the 2s bands of N, O and F, is left out, so its count can be short.", "Energies are from the valence-band top, and states are counted down to −12 eV. A shell may have gaps between its marks, so its centre is a mean and needn't be a level. Weight in a distant band can pull a mark far out, and the centre too.", "The shares of the highest filled and the lowest empty state are means over any states that are degenerate with them. Those within 0.3 eV can differ, since a flatter band nearby can outweigh that state.", "These states are calculated without spin–orbit coupling, which would split Au 5d.", "The remaining notes are on the crystal's structure and ground state.", "With spin–orbit coupling a gap in r²SCAN is usually too narrow, so it needn't be nearer the real one than the gap without."], "caution": "Some of these results are doubtful; see the notes after them.", "values": {"filled_shells": {"Au 5d": {"electrons_per_atom": 9.9, "centre_eV": -3.24, "lower_mark_eV": -3.5, "upper_mark_eV": -3.1}, "N 2p": {"electrons_per_atom": 4.9, "centre_eV": -0.8, "lower_mark_eV": -1.5, "upper_mark_eV": -0.3}}, "shares_within_0.3_eV_of_the_valence_band_top_percent": {"N 2p": 86, "the rest": 14}, "shares_within_0.3_eV_of_the_conduction_band_bottom_percent": {"N 2p": 8, "the rest": 91}, "shares_of_the_highest_filled_state_percent": {"N 2p": 84, "the rest": 16}, "shares_of_the_lowest_empty_state_percent": {"N 2p": 1, "the rest": 99}}, "structure": {"cell": {"a": 7.305, "c": 3.822}, "sites": [["Li", "1a", 0, 0, 0], ["Li", "3j", 0.1667, 0.8333, 0], ["Li", "3j", 0.5519, 0.4481, 0], ["Li", "3k", 0.8411, 0.1589, 0.5], ["Au", "1d", "1/3", "2/3", 0.5], ["N", "3j", 0.8422, 0.1578, 0]], "relaxed_in": "r²SCAN", "starting_structure": "a calculated one, made by putting other elements into a structure from the Materials Project or the Crystallography Open Database and relaxing it with the learned potential PET-OMat"}, "ground_state": {"method": "r²SCAN", "program": "our DFT code", "energy_above_hull_meV_per_atom": 8, "magnetic_order": "none"}, "notes_on_the_results": {"notes": ["The rest of the states lies in shells that aren't named, such as most elements' outer s, or in no orbital, as between the atoms. At the conduction-band bottom it is so large that the named shells are a poor description. Most metals' empty p shells aren't projected on, so their neighbours' counts and shares take in part of that weight.", "The remaining notes are on the crystal's structure and ground state.", "In r²SCAN, a gap as narrow as this crystal's is often half the real one, or less."]}, "run_times": {"this_property": ["Our DFT code, r²SCAN single point with density of states (14 atoms, 200 k-points, 1,215-point k-mesh for the density of states): 7 s on 16 vCPUs (Intel Xeon)."]}}